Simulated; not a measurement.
{"formula": "Y2Cr2Ni15", "space_group": "R-3m", "property": "relaxed structure and formation energy", "method": {"name": "r²SCAN", "program": "dft", "known_error": "On magnetic metals in our tests, it missed measured formation enthalpies by 0.08 eV per atom and volumes by 2% on average. Its competing phases and elements may have used any of our builds. Put on one zero, their energies agreed within 0.13 meV per atom in nine of ten, but about one magnetic run in fifty ended in another state."}, "notes": ["A learned potential took the relaxation's first steps, and DFT finished it. No distortion of lower symmetry was looked for, except any that an order of spins or orbitals brings, so the crystal may be unstable against one.", "The hull is built from a list of measured and predicted phases of these elements, in the same method. Most of those were relaxed by a learned potential and then loosely by DFT, which in a few left the potential's cell as it was.", "In our tests the cohesive energies of 22 transition metals missed by 0.4 eV per atom on average, and a compound carries its elements' errors in proportion.", "The states at the Fermi level are averaged over about 0.1 eV.", "A label such as Ni1 counts that element's sites, in the structure's order.", "Our list of phases has no other structure of this formula, so none was compared.", "r²SCAN puts the magnetic metals Cr, Fe and Co too low in energy beside many of their compounds, so one that has been made can seem unstable, most of all where that element is among its competing phases. In our tests, the formation energies of CoSb, Co₂P, Zr₂Co, HfCo₂, FeGe, FeSi and Cr₃Si lay about 0.1 to 0.2 eV per atom above measured ones, but those of Pt's alloys with Cr or Fe (CrPt₃, FePt, FePt₃ and Fe₃Pt) lay about as far below.", "r²SCAN can give a metal moments that are too large, or that the real one lacks, and can choose the wrong order."], "caution": "Some of these results are doubtful; see the notes after them.", "structure": {"cell": {"a": 8.25, "c": 12.078}, "sites": [["Y", "6c", 0, 0, 0.344], ["Cr", "6c", 0, 0, 0.0913], ["Ni", "9d", 0.5, 0, 0.5], ["Ni", "18f", 0.3006, 0, 0], ["Ni", "18h", 0.1666, 0.8334, 0.1763]], "relaxed_in": "r²SCAN", "before_relaxation": {"source": "a calculated one from the Alexandria database", "space_group": "R-3m", "cell": {"a": 8.285, "c": 12.164}, "sites": [["Y", "6c", 0, 0, 0.3409], ["Cr", "6c", 0, 0, 0.0799], ["Ni", "9d", 0.5, 0, 0.5], ["Ni", "18f", 0.3026, 0, 0], ["Ni", "18h", 0.1652, 0.8348, 0.1759]]}}, "values": {"formation_energy_eV_per_atom": -0.167, "energy_above_hull_meV_per_atom": 17, "cohesive_energy_eV_per_atom": 4.64, "band_gap_eV": 0.0, "states_at_fermi_level_per_eV_per_atom": 0.97, "unenhanced_sommerfeld_coefficient_mJ_per_K2_per_mol_of_atoms": 2.28, "density_g_per_cm3": 8.13, "volume_Å3_per_atom": 12.49, "magnetic_order": "ferrimagnetic", "kind_of_order_is_decided_in_this_method": true, "net_moment_μB_per_formula_unit": 6.17, "dimensions_of_bonding": 3, "is_polar": false, "nearest_neighbours_Å": {"Cr–Cr": 2.21, "Ni–Ni": 2.38, "Y–Ni": 2.9}, "neighbours": {"Y": "18 Ni at 2.90 to 3.20 Å and 1 Cr at 3.05 Å", "Cr": "1 Cr at 2.21 Å, 12 Ni (3 at 2.55, 3 at 2.59 and 6 at 2.71 Å) and 1 Y at 3.05 Å", "Ni1": "8 Ni at 2.38 Å, 2 Cr at 2.55 Å and 2 Y at 3.20 Å [icosahedron]", "Ni2": "8 Ni (2 at 2.38, 4 at 2.48 and 2 at 2.51 Å), 2 Cr at 2.71 Å and 2 Y at 2.90 Å", "Ni3": "8 Ni at 2.38 to 2.51 Å, 1 Cr at 2.59 Å and 3 Y (1 at 2.97, 1 at 3.11 and 1 at 3.13 Å) [icosahedron]"}, "shortest_distances_of_other_pairs_Å": {"Y–Y": 3.77}, "lowest_mixture_of_other_formulas": [{"formula": "YNi5", "space_group": "P6/mmm", "share_of_atoms": 0.632, "formation_energy_eV_per_atom": -0.292, "structure_is_from": "the Materials Project"}, {"formula": "Ni", "share_of_atoms": 0.263}, {"formula": "Cr", "share_of_atoms": 0.105}], "energy_above_that_mixture_meV_per_atom": 17}, "notes_on_the_results": {"notes": ["The formation energy is relative to hcp Y (ferromagnetic in r²SCAN, unlike the real metal; the moments lower that metal by about 40 meV per Y atom), antiferromagnetic bcc Cr and ferromagnetic fcc Ni.", "In its magnetic order, a distortion shifts atoms by up to 0.01 Å, which is averaged out in the structure that is given."]}, "run_times": {"relaxation_and_ground_state": ["The learned potential PET-OMat, first guess at the structure, which DFT may not use (19 atoms): 9 s on 4 vCPUs (AMD EPYC).", "r²SCAN single point, 3 runs (19 atoms): from 28 s (200 k-points, light settings) to 42 s (50 k-points, spin-polarised) on 4 vCPUs (Intel Xeon), summing to 1.7 min.", "r²SCAN single point, 99 runs (spin-polarised): from 15 s (19 atoms, 175 k-points, light settings) to 4.2 min (19 atoms, 200 k-points, light settings) on 16 vCPUs, summing to 1.8 h.", "r²SCAN relaxation, 7 runs (spin-polarised): from 57 s (19 atoms, 175 k-points, 6 steps) to 3.5 min (38 atoms, 6×6×6 k-mesh, 2 steps) on 16 vCPUs (Intel Xeon), summing to 13 min.", "r²SCAN single point, 5 runs (38 atoms, 100 k-points, spin-polarised, light settings): 3.1 to 19 min each on 16 vCPUs (Intel Xeon), summing to 60 min.", "r²SCAN single point, 5 runs (spin-polarised): from 55 s (19 atoms, 50 k-points) to 5.4 min (38 atoms, 200 k-points) on 4 vCPUs (Intel Xeon), summing to 12 min.", "r²SCAN relaxation (38 atoms, 108 k-points, spin-polarised, 5 steps): 68 s on 16 vCPUs (Intel Xeon).", "r²SCAN relaxation (19 atoms, 175 k-points, spin-polarised, 11 steps): 6.8 min on 4 vCPUs (Intel Xeon).", "r²SCAN relaxation, with its SCF unconverged (38 atoms, 108 k-points, spin-polarised, 1 step): 23 min on 16 vCPUs (Intel Xeon).", "r²SCAN relaxation (38 atoms, 108 k-points, spin-polarised, 12 steps): 69 min on 32 vCPUs (Intel Xeon).", "r²SCAN single point with band energies (38 atoms, 200 k-points, bands at 65 k-points, spin-polarised): 5.8 min on 16 vCPUs (Intel Xeon).", "Together these used 94 vCPU-hours."]}}